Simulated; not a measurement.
{"formula": "Ba3SrNb2O9", "space_group": "P-3m1", "property": "Seebeck coefficient against doping and temperature", "of": {"carriers": "holes"}, "method": {"name": "Boltzmann equation at a constant relaxation time, on HSE06's bands with spin–orbit coupling, as our own script fitted them to its levels and r²SCAN's", "program": "The DFT code and BoltzTraP2 26.3.1"}, "notes": ["BoltzTraP2 interpolated the bands from 165 k-points that symmetry leaves distinct, and misses further points near the edges by about 1 meV.", "Each mass is that of one parabolic band with as many holes and the same conductivity or Seebeck coefficient.", "The values without an axis are for grains of all orientations side by side.", "While one sign of carrier conducts, the coefficient depends on how the relaxation time changes with energy, and not on its length. The second set of values has scattering in proportion to the density of states, which in doped crystals missed measurements by more, nearly always falling short, and sometimes had the wrong sign.", "Doping only moves the Fermi level in the static crystal's bands, which is crude at 10²¹ per cm³. Phonon drag and polarons are left out, and whether the crystal can be so doped or so heated isn't calculated.", "The remaining notes are on the crystal's structure and ground state.", "A real form can lie above another if it is made at high pressure or temperature. DFT can also misrank two forms, as r²SCAN puts rutile above anatase, and hcp Co above bcc.", "In a wide-gap oxide of Ti, V, Nb, Ta, Mo or W, the gap in r²SCAN is typically 0 to 15% below the measured edge of absorption, by our tests."], "caution": "Some of these results are doubtful; see the notes after them.", "values": {"net_doping_per_cm3": [1e+18, 1e+19, 1e+20, 1e+21], "seebeck_coefficient_microvolt_per_K": {"300 K": [754, 557, 364, 186], "600 K": [834, 635, 437, 240], "900 K": [863, 665, 466, 268]}, "seebeck_coefficient_with_scattering_by_density_of_states_microvolt_per_K": {"300 K": [608, 411, 226, 117], "600 K": [781, 583, 388, 215], "900 K": [843, 645, 447, 256]}, "seebeck_coefficient_by_axis_microvolt_per_K": {"a": {"300 K": [756, 558, 366, 190], "600 K": [838, 639, 441, 245], "900 K": [866, 668, 469, 270]}, "c": {"300 K": [745, 547, 352, 162], "600 K": [804, 605, 407, 208], "900 K": [840, 642, 443, 246]}}, "conductivity_over_relaxation_time_1e18_per_ohm_m_s": {"300 K": [0.0084, 0.084, 0.83, 7.9], "600 K": [0.0072, 0.072, 0.72, 7.0], "900 K": [0.0065, 0.065, 0.65, 6.4]}, "conductivity_over_relaxation_time_by_axis_1e18_per_ohm_m_s": {"a": {"300 K": [0.011, 0.11, 1.1, 10], "600 K": [0.0095, 0.095, 0.95, 9.3], "900 K": [0.0087, 0.087, 0.87, 8.6]}, "c": {"300 K": [0.0036, 0.036, 0.36, 3.3], "600 K": [0.0026, 0.026, 0.25, 2.4], "900 K": [0.002, 0.02, 0.2, 1.9]}}, "fermi_level_below_the_valence_band_top_eV": {"300 K": [-0.14, -0.08, -0.02, 0.05], "600 K": [-0.36, -0.24, -0.12, 0.0], "900 K": [-0.6, -0.42, -0.24, -0.05]}, "conductivity_mass_in_electron_masses": {"300 K": [3.3, 3.4, 3.4, 3.6], "600 K": [3.9, 3.9, 3.9, 4.0], "900 K": [4.3, 4.3, 4.3, 4.4]}, "seebeck_mass_in_electron_masses": {"300 K": [7.6, 7.6, 7.8, 8.5], "600 K": [7.0, 7.0, 7.0, 6.8], "900 K": [5.8, 5.8, 5.8, 5.6]}, "highest_power_factor_over_relaxation_time_1e10_W_per_m_K2_s": {"300 K": 27, "600 K": 40, "900 K": 46}, "doping_at_that_power_factor_per_cm3": {"300 K": 1e+21, "600 K": 1e+21, "900 K": 1e+21}, "seebeck_coefficient_at_that_power_factor_microvolt_per_K": {"300 K": 186, "600 K": 240, "900 K": 268}, "gap_of_these_bands_eV": 4.43}, "structure": {"cell": {"a": 5.958, "c": 7.643}, "sites": [["Ba", "1a", 0, 0, 0], ["Ba", "2d", "1/3", "2/3", 0.2972], ["Sr", "1b", 0, 0, 0.5], ["Nb", "2d", "1/3", "2/3", 0.8322], ["O", "3e", 0.5, 0, 0], ["O", "6i", 0.1771, 0.8229, 0.7023]], "relaxed_in": "r²SCAN", "starting_structure": "a calculated one from the Materials Project"}, "ground_state": {"method": "r²SCAN", "program": "dft", "energy_above_hull_meV_per_atom": 8, "magnetic_order": "none"}, "notes_on_the_results": {"notes": ["The bands are r²SCAN's, corrected by a fit to HSE06's own levels at 36 k-points. Near the edges the fit misses a point that is left out of it by about 5 meV, on average.", "The bands have a gap of 4.43 eV, against a gap of 3.44 eV in r²SCAN with spin–orbit coupling.", "Within 0.3 eV of their top, the valence bands have maxima at A (one valley) and at A (one valley, shared by 2 bands, 0.07 eV lower). Valleys with a barrier of under 15 meV between them count as one.", "The highest power factor is sought among the dopings of 10¹⁷ to 10²¹ per cm³ that give the coefficient the carriers' own sign, and leave the Fermi level within 0.5 eV of the gap. At 300, 600 and 900 K it is still rising at one of those limits.", "The remaining notes are on the crystal's structure and ground state.", "The crystal lies 8 meV per atom above another structure of this formula, a measured one (COD 2020161) in space group P6_3/m."], "on_the_method": {"known_error": "In our only tests with gaps over 1 eV in r²SCAN, on three oxides and TiCoSb, whose gaps reach 2.2 eV, it fell short of all 14 measured coefficients, typically by a third."}}, "run_times": {"this_property": ["r²SCAN+SOC single point with band energies, 5 runs (15 atoms, 36 k-points): from 9 s (bands at 6 k-points) to 40 s (bands at 73 k-points) on 16 vCPUs (AMD EPYC), summing to 1.8 min.", "Gaussian-process model of a hybrid's correction to the bands, 3 runs: 1 to 2 s each on 4 vCPUs (Intel Xeon), summing to 5 s.", "HSE06+SOC single point with band energies, 2 runs (15 atoms, 18 k-points, light settings): 2.0 min (bands at 12 k-points) and 3.0 min (bands at 18 k-points) on 16 vCPUs (AMD EPYC).", "BoltzTraP2, band interpolation and Boltzmann transport (15 atoms, 16 bands, 165 irreducible k-points): 5 s on 4 vCPUs (Intel Xeon).", "BoltzTraP2, band interpolation and search for valleys (15 atoms, 16 bands, 165 irreducible k-points): 2 s on 4 vCPUs (Intel Xeon).", "Together these used 1.9 vCPU-hours."]}}